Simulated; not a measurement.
{"title": "The resistivity that dilute Ta adds to Ir", "method": "Plane-wave PAW DFT in our DFT code, at 570 eV with a Fermi–Dirac smearing of 0.1 eV. In a small cell of 64 sites, r²SCAN relaxed each defect from one or more shaken starts with no symmetry, and the lowest end was searched for lower electronic and magnetic states in each functional but LAK, which is run without spin, and only where r²SCAN finds no moment. A moment that gains under 0.01 eV is dropped. That form, and up to two within 0.2 eV of it, were then relaxed with their symmetry held in a large cell of 216 sites at the crystal's own lattice, which chose between them. The resistivity is that of a lone defect in the infinite metal, to all orders in the large cell's self-consistent potential (on 4×4×4 k-points), and is averaged over its equivalent sites and orientations. One at.% is one defect for each 100 of the crystal's atoms. PBEsol, RPBE and LAK take the same structure, scaled to their own volume of the crystal. It's the cold, dilute limit, with no phonons, clusters or Kondo effect, and with no spin–orbit coupling unless that is named.", "our tests": "In our r²SCAN tests on about ten symmetric defects in six good metals, a denser mesh or a smearing of 0.04 eV changed the resistivity by at most 2%, and a cell of half the size by at most 4% (or 5% for one very weak scatterer). On 28 impurities' places, about twice as many fresh starts of the same kinds found nothing lower by more than about 0.01 eV, but other kinds of start often did. The functionals' spread is no bound on the error. Where H, B, C, N, O, F, P, S, Cl or Ar stands for a host atom, it was also searched from farther off that site. That found a lower form or pair at about one site in five, as their records say. Other guests had that search only in a few roomy hosts. About 600 of the searched sites also had a wider search in VASP, which led to a still lower form or pair at about 4% of them, so some of the rest probably have one too.", "lab check": "This method passed its lab check on elemental metals. The main method differed from the measured residual resistivities of 67 solutes and vacancies, in 12 elemental metals, by 30% on average, where our limit for passing is 35%. The 6 vacancies were off by a factor of 1.6 on average (5 too high), and the 12 solutes in cobalt by a factor of 1.6 on average (11 too low). The worst was a magnetic solute, too low by a factor of 4.9 in r²SCAN, but within a quarter in three other functionals. The main method differed from 6 less certain values, among them Ru's only two, by a factor of 2.3 on average. We found no measurement for Rh, Ir or a compound.", "host": {"formula": "Ir", "structure": "fcc", "space group": "Fm-3m (225)", "a, b and c in r²SCAN, Å": [3.846, 3.846, 3.846]}, "defects": [{"defect": "Ta on the Ir site", "the added resistivity in the dilute limit, in µΩ·cm per at.%, as a mean over directions": {"r²SCAN": 2.65, "PBEsol": 2.53, "RPBE": 2.61, "LAK": 2.84}, "the methods' range, as % of their mean": 12, "that resistivity from the small cell, in r²SCAN": {"relaxed": 2.51, "with the host's atoms left on their sites": 2.51, "relaxed, with spin–orbit coupling": 3.1}, "the relaxed defect, in r²SCAN": {"nearest atoms' distances from it, Å (and those of their sites in the perfect crystal)": ["12 Ir at 2.72 (2.72)"], "largest move of a host atom, Å": 0.03, "swelling of the crystal at a fixed number of sites, Å³, from the stress": 3.0, "Bader charge, e": 1.77}, "search": {"starts": 1}, "doubts": ["Some of these results are doubtful; see the notes after them."], "notes_on_the_results": {"doubts": ["Spin–orbit coupling, which these values lack, raises the small cell's by 24%."]}}], "series": ["The resistivity of Ta in place of an atom in conductors for wiring", "The resistivity of foreign atoms on the Ir site of Ir"], "structures, in r²SCAN": {"crystal": {"primitive vectors, Å": [[0.0, 1.9228, 1.9228], [1.9228, 0.0, 1.9228], [1.9228, 1.9228, 0.0]], "atoms, Å": ["Ir 0 0 0"], "supercell, in primitive vectors": [[6, 0, 0], [0, 6, 0], [0, 0, 6]]}, "Ta on the Ir site": {"place in the crystal, Å": [0.0, 0.0, 0.0], "nearest atoms, from there": ["Ta 0 0 0", "Ir 1.922 1.922 0", "Ir -1.922 -1.922 0", "Ir 1.922 0 1.922", "Ir 0 -1.922 1.922", "Ir -1.922 0 -1.922", "Ir 0 1.922 -1.922", "Ir 0 1.922 1.922", "Ir -1.922 0 1.922", "Ir -1.922 1.922 0", "Ir 0 -1.922 -1.922", "Ir 1.922 0 -1.922", "Ir 1.922 -1.922 0", "Ir 0 0 3.845", "Ir 0 3.845 0", "Ir -3.845 0 0", "Ir 3.845 0 0", "Ir 0 -3.845 0", "Ir 0 0 -3.845"]}}, "run_times": ["r²SCAN relaxation of the perfect crystal in our DFT code (1 atoms): 4 s on 8 vCPUs (AMD EPYC).", "r²SCAN relaxations from several starts, without symmetry, in our DFT code (64 atoms): 835 s on 16 vCPUs (AMD EPYC).", "r²SCAN search for lower electronic states in our DFT code (64 atoms): 795 s on 16 vCPUs (AMD EPYC).", "PBEsol stresses of the perfect crystal, for its volume, in our DFT code (1 atoms): 7 s on 8 vCPUs (AMD EPYC).", "PBEsol search for lower electronic states in our DFT code (64 atoms): 433 s on 16 vCPUs (Intel Xeon).", "RPBE stresses of the perfect crystal, for its volume, in our DFT code (1 atoms): 7 s on 8 vCPUs (AMD EPYC).", "RPBE search for lower electronic states in our DFT code (64 atoms): 447 s on 16 vCPUs (Intel Xeon).", "r²SCAN relaxation in our DFT code (216 atoms): 239 s on 16 vCPUs (AMD EPYC).", "r²SCAN residual resistivity in our DFT code, 3 runs (64 to 216 atoms): 65 to 584 s each on 16 vCPUs (AMD EPYC).", "PBEsol residual resistivity in our DFT code (216 atoms): 551 s on 16 vCPUs (AMD EPYC).", "RPBE residual resistivity in our DFT code (216 atoms): 472 s on 16 vCPUs (AMD EPYC).", "LAK stresses of the perfect crystal, for its volume, in our DFT code (1 atoms): 8 s on 8 vCPUs (AMD EPYC).", "LAK residual resistivity in our DFT code (216 atoms): 641 s on 16 vCPUs (AMD EPYC).", "r²SCAN+SOC residual resistivity in our DFT code (64 atoms): 490 s on 16 vCPUs (AMD EPYC).", "r²SCAN single point on the perfect supercell in our DFT code, 2 runs (64 to 216 atoms): 8 to 52 s each on 16 vCPUs (AMD EPYC).", "PBEsol single point on the perfect supercell in our DFT code (216 atoms): 41 s on 16 vCPUs (AMD EPYC).", "RPBE single point on the perfect supercell in our DFT code (216 atoms): 55 s on 16 vCPUs (AMD EPYC).", "r²SCAN stresses of the perfect crystal, for its volume, in our DFT code (1 atoms): 6 s on 8 vCPUs (AMD EPYC)."]}